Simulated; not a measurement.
{"formula": "La12ScAl3", "space_group": "P4/mmm", "property": "Bader charges", "method": {"name": "r²SCAN, with Bader's analysis of the density", "program": "our DFT code", "known_error": "In our tests on over 100 crystals, our DFT code's and VASP's mean charges of an element differed by 0.01 e in the median, and by about 0.3 e at most, in perchlorates, where our DFT code's match a calculation with all the electrons."}, "notes": ["Sites are numbered by element in the order of the structure's list, and are given only where an element's atoms differ by 0.05 e or more.", "A Bader charge is not an oxidation state: in a salt it's usually smaller, and in an alloy it also counts how the atoms share the space.", "Our own script averages the atoms' charges, and gives any maximum of the density on a bond between two like atoms of a non-metal or metalloid to those atoms.", "Electrons between the atoms, as in an electride, count as an atom's unless the density has a maximum there."], "structure": {"cell": {"a": 5.018, "c": 20.173}, "sites": [["La", "1a", 0, 0, 0], ["La", "1b", 0, 0, 0.5], ["La", "2g", 0, 0, 0.2531], ["La", "4i", 0, 0.5, 0.1298], ["La", "4i", 0, 0.5, 0.3765], ["Sc", "1c", 0.5, 0.5, 0], ["Al", "1d", 0.5, 0.5, 0.5], ["Al", "2h", 0.5, 0.5, 0.2542]], "relaxed_in": "r²SCAN", "starting_structure": "a calculated one from the Alexandria database"}, "values": {"mean_charges_e": {"La": 0.39, "Sc": 0.01, "Al": -1.57}, "charges_of_unlike_sites_e": {"La1": -0.03, "La2": 0.53, "La3": 0.49, "La4": 0.27, "La5": 0.54, "Al1": -1.61, "Al2": -1.55}, "mean_basin_volumes_Å3": {"La": 30.8, "Sc": 28.1, "Al": 36.6}}, "ground_state": {"method": "r²SCAN", "program": "our DFT code", "energy_above_hull_meV_per_atom": 55, "magnetic_order": "none"}, "run_times": {"this_property": ["Our DFT code, r²SCAN single point with Bader charges (16 atoms, 484 k-points): 30 s on 16 vCPUs (AMD EPYC)."]}}